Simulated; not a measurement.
{"formula": "ScRh2", "space_group": "Fd-3m", "property": "relaxed structure and formation energy", "method": {"name": "r²SCAN", "program": "dft", "known_error": "On alloys and other crystals with few anions or none in our tests, it missed measured formation enthalpies by 0.05 eV per atom and volumes by 1.5% on average. Its competing phases and elements may have used any of our builds. Put on one zero, their energies agreed within 0.13 meV per atom in nine of ten, but about one magnetic run in fifty ended in another state."}, "notes": ["A learned potential took the relaxation's first steps, and DFT finished it. No distortion of lower symmetry was looked for, except any that an order of spins or orbitals brings, so the crystal may be unstable against one.", "The hull is built from a list of measured and predicted phases of these elements, in the same method. Most of those were relaxed by a learned potential and then loosely by DFT, which in a few left the potential's cell as it was.", "In our tests the cohesive energies of 22 transition metals missed by 0.4 eV per atom on average, and a compound carries its elements' errors in proportion.", "The states at the Fermi level are averaged over about 0.1 eV.", "The formation energy is relative to hcp Sc (ferromagnetic in r²SCAN, unlike the real metal; the moments lower that metal by about 40 meV per Sc atom) and fcc Rh.", "Our list of phases has no other structure of this formula, so none was compared."], "structure": {"origin_choice": 2, "cell": {"a": 7.296}, "sites": [["Sc", "8a", 0.125, 0.125, 0.125], ["Rh", "16d", 0.5, 0.5, 0.5]], "relaxed_in": "r²SCAN", "before_relaxation": {"source": "a calculated one from the Open Quantum Materials Database", "space_group": "Fd-3m", "origin_choice": 2, "cell": {"a": 7.319}, "sites": [["Sc", "8a", 0.125, 0.125, 0.125], ["Rh", "16d", 0.5, 0.5, 0.5]]}}, "values": {"formation_energy_eV_per_atom": -0.734, "energy_above_hull_meV_per_atom": 55, "cohesive_energy_eV_per_atom": 5.7, "band_gap_eV": 0.0, "states_at_fermi_level_per_eV_per_atom": 0.57, "unenhanced_sommerfeld_coefficient_mJ_per_K2_per_mol_of_atoms": 1.34, "density_g_per_cm3": 8.58, "volume_Å3_per_atom": 16.18, "magnetic_order": "none", "dimensions_of_bonding": 3, "is_polar": false, "nearest_neighbours_Å": {"Rh–Rh": 2.58, "Sc–Rh": 3.02}, "neighbours": {"Sc": "12 Rh at 3.02 Å and 4 Sc at 3.16 Å", "Rh": "6 Rh at 2.58 Å and 6 Sc at 3.02 Å [icosahedron]"}, "lowest_mixture_of_other_formulas": [{"formula": "ScRh3", "space_group": "Pm-3m", "share_of_atoms": 0.667, "formation_energy_eV_per_atom": -0.646, "structure_is_from": "the Materials Project"}, {"formula": "ScRh", "space_group": "Pm-3m", "share_of_atoms": 0.333, "formation_energy_eV_per_atom": -1.075, "structure_is_from": "the Materials Project"}], "energy_above_that_mixture_meV_per_atom": 55}, "measured": ["Measured: band gap 0 eV (Laves, a metal, no gap)."], "notes_on_the_results": {"notes": ["The relaxed crystal is itself among the listed phases, one built by analogy.", "No lower state came from starting with parallel spins."]}, "run_times": {"relaxation_and_ground_state": ["The learned potential PET-MAD, first guess at the structure, which DFT may not use (6 atoms): 9 s on 4 vCPUs (AMD EPYC).", "r²SCAN single point, 5 runs (6 atoms): from 5 s (5×5×5 k-mesh, spin-polarised) to 11 s (1,024 k-points) on 4 vCPUs, summing to 33 s.", "r²SCAN relaxation (6 atoms, 7×7×7 k-mesh, 4 steps): 6 s on 4 vCPUs (AMD EPYC).", "r²SCAN single point with band energies (6 atoms, 8×8×8 k-mesh, bands at 96 k-points): 9 s on 4 vCPUs (AMD EPYC).", "Together these used 3.8 vCPU-minutes."]}}